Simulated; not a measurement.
{"formula": "Bi2CuPtO6", "space_group": "P2_1/c", "property": "magnetic ordering temperature, exchange couplings and magnons", "method": {"name": "r²SCAN+U (U = 3 eV on Cu) fit to collinear orders' energies, with a classical Monte Carlo", "program": "The DFT code and UppASD 6.0.2", "known_error": "Our tests had too few crystals with such spins to give its error."}, "notes": ["The couplings are from the energies of collinear orders, with the relaxed crystal held. 17 runs were made, in cells of up to 40 atoms. The k-meshes have 36 to 72 points.", "Without a U, this fit gave KCuF₃ five times its measured temperature, so with spins on Cu its temperatures may be far too high.", "The Curie–Weiss temperature is much rougher than an ordering temperature, and can have the wrong sign where couplings compete.", "A coupling's neighbours are the number of such pairs that an atom of its first site has, on average.", "With the same couplings, quantum spins S would have mean-field and Curie–Weiss temperatures (S + 1)/S times as large as these classical ones.", "With a U the couplings and magnons may still be too strong. Classical spins order too low, which can hide that in the temperature.", "The values leave out spin–orbit coupling.", "The remaining notes are on the crystal's structure and ground state.", "In our tests on ten oxides and oxychlorides of divalent Cu, the gap in r²SCAN with a U missed measured ones by 0.4 eV on average, and was from 1.0 too narrow to 0.4 too wide.", "r²SCAN+U can choose the wrong magnetic order, or give one to a crystal that really has none.", "Where Cu is beyond divalent, the gap and the moments can be false: r²SCAN with a U gave both to LaCuO₃, whose films are paramagnetic metals (Wang et al., arXiv:2504.07369, 2025)."], "caution": "Some of these results are doubtful; see the notes after them.", "structure": {"cell": {"a": 5.449, "b": 5.436, "c": 10.265, "beta": 121.08}, "sites": [["Bi", "4e", 0.2185, 0.0544, 0.7146], ["Cu", "2a", 0, 0, 0], ["Pt", "2d", 0.5, 0, 0.5], ["O", "4e", 0.1846, 0.6889, 0.004], ["O", "4e", 0.1931, 0.0558, 0.281], ["O", "4e", 0.3475, 0.219, 0.0705]], "relaxed_in": "r²SCAN+U (U = 3 eV on Cu)", "starting_structure": "a calculated one from the Alexandria database"}, "values": {"neel_temperature_K": 15, "mean_field_temperature_K": 32, "curie_weiss_temperature_K": -6.3, "model_keeps_the_order": true, "magnon_bandwidth_meV": 23, "fastest_magnon_speed_km_per_s": 9.2, "mean_spins_with_what_they_induce_μB": {"Cu": 1.0}, "chief_couplings": [{"pair": "Cu–Cu", "distance_Å": 5.44, "neighbours": 2, "spins": "opposed", "J_meV": -1.67}, {"pair": "Cu–Cu", "distance_Å": 5.44, "neighbours": 2, "spins": "opposed", "J_meV": -0.72}, {"pair": "Cu–Cu", "distance_Å": 5.81, "neighbours": 4, "spins": "half opposed", "J_meV": -0.06}, {"pair": "Cu–Cu", "distance_Å": 7.7, "neighbours": 2, "spins": "parallel", "J_meV": 1.7}]}, "ground_state": {"method": "r²SCAN+U", "program": "dft", "energy_above_hull_meV_per_atom": 71, "magnetic_order": "antiferromagnetic"}, "notes_on_the_results": {"notes": ["They are fitted to E = −Σ J e·e over pairs of unit vectors, so a positive J favours parallel spins. There are 6 couplings, out to 8.8 Å, which take in those of longer bonds. Of the couplings, 2 are too small to tell from none, and taken as none. The fit has no separate term for one bond within that reach, at 7.70 Å, so its coupling is either missing or taken in by others. The fit misses the energies by 0.03 meV per spin, where those energies span 6.7 meV per spin.", "All of one atom's couplings add up to: Cu +8.17 meV. In such a sum each counts as positive where it favours this order. In the model, parallel spins lie 4.9 meV per spin above this order, with the structure held.", "In the model this order is stable against every small turn, so no spiral, canting or other order lies lower.", "In one direction its order has next to no stiffness, since its layers or chains are hardly coupled or since couplings cancel, and a lone layer or chain of such spins never quite orders. So the Monte Carlo's figure is only an estimate: the temperature at which the order spreads across the finite sample that was simulated, or across one of its layers. Whether and where the real crystal orders would depend on its anisotropy and on quantum fluctuations, which are left out.", "The magnons are from linear spin-wave theory without anisotropy. The long waves' speed in the slowest direction couldn't be settled.", "The remaining notes are on the crystal's structure and ground state.", "The ground state's band edges weren't searched for again with spin–orbit coupling, so its gap with that may be too wide."]}, "run_times": {"this_property": ["r²SCAN+U single point, 17 runs (spin-polarised): from 13 s (20 atoms, 72 k-points) to 79 s (40 atoms, 54 k-points) on 16 vCPUs (Intel Xeon), summing to 11 min.", "UppASD, classical Heisenberg Monte Carlo temperature scan with the model's ground state and spin waves (4 spins and 20 couplings per cell, supercells of some thousands of spins): 24 s on 16 vCPUs (Intel Xeon).", "Together these used 2.9 vCPU-hours."]}}